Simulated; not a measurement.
{"formula": "Zn2V2O7", "space_group": "C2/m", "property": "point defect", "of": {"defect": "O vacancy", "site": ["O", "2c", 0, 0, 0.5]}, "method": {"name": "HSE06 supercell at one k-point, with the atoms held where r²SCAN left them after a search in PBEsol, and corrected for its size", "program": "VASP 6.6.1, with our DFT code for the band gap and the permittivities, and pydefect 0.10.1 for the correction", "known_error": "Seven anion vacancies' levels were 0.5 eV from measured ones on average."}, "notes": ["In such a compound of V, HSE06's gap may be too wide as well as too narrow, and the levels' depths err with it.", "The remaining notes are on the crystal's structure and ground state.", "In our tests on thirteen oxides of pentavalent V, the gap in r²SCAN was from 13% narrower than the measured one to 30% wider, and more often wider."], "caution": "Some of these results are doubtful; see the notes after them.", "values": {"host_band_gap_eV": 3.58, "stable_charges": [2, 1, 0], "further_charges_may_be_stable": true, "transition_levels": [{"charges": "+2/+1", "above_valence_band_eV": 3.31, "below_conduction_band_eV": 0.27}, {"charges": "+1/0", "above_valence_band_eV": null, "below_conduction_band_eV": null}]}, "structure": {"cell": {"a": 6.576, "b": 8.436, "c": 4.98, "beta": 105.38}, "sites": [["Zn", "4g", 0, 0.3145, 0], ["V", "4i", 0.2353, 0, 0.4005], ["O", "2c", 0, 0, 0.5], ["O", "4i", 0.4223, 0, 0.7234], ["O", "8j", 0.2224, 0.1672, 0.2091]], "relaxed_in": "r²SCAN", "starting_structure": "a calculated one from the Materials Project"}, "ground_state": {"method": "r²SCAN", "program": "our DFT code", "energy_above_hull_meV_per_atom": 23, "magnetic_order": "none"}, "notes_on_the_results": {"notes": ["The perfect crystal gains by a distortion that a defect or a carrier set off in another calculation, so it is probably unstable at 0 K, and these numbers are for the undistorted form.", "Charges from +2 to 0 were calculated, in a supercell of 66 atoms whose images lie 9.8 Å apart. There, at one mean-value k-point, away from Γ, VASP relaxed eight defect structures with PBEsol, and then, with r²SCAN, the best at each charge that the defect held. A relaxation stops, often at its first step in the second functional, once it is predicted to gain under 4 meV more in the first or 8 meV in the second, and that gain is counted. One that runs out of steps may have up to 50 meV left. The size correction (after Kumagai and Oba) uses a static permittivity of 25 to 74 by axis. Of two sites it is on the one that is lowest at a charge of +2, by 0.42 eV in PBEsol. Its other charges were started only there, and on another site its levels may differ.", "VASP then ran HSE06 on three of the defect's structures and on the perfect cell, with the atoms held. Those are the states that were stable in r²SCAN or might become so, and the hybrid hasn't tested any other charge. The valence-band top is the perfect cell's highest level, moved by r²SCAN's step from its k-point to the true top, and the gap of 3.6 eV is HSE06's by our DFT code.", "As the Fermi level rises through the gap, the defect's charge goes from +2 to +1, then 0. (+2/+1) lies 3.31 eV above the valence-band top and 0.27 eV below the conduction-band bottom. (+1/0) isn't settled: at a charge of 0, a further electron may well be held like the one before it, but this method can't show by how much. It isn't known whether the defect can turn negative.", "Counting from the valence-band top, the study from r²SCAN's energies, in the same gap, has (+2/+1) at 3.36 eV; (+1/0) not settled. That study's energy at a charge of +1 isn't plain r²SCAN's, whose self-interaction tends to spread a carrier. The trapped electron's energy is taken from its orbital, as calculated in the same structure without that carrier.", "At a charge of +2, its 2 nearest V (at first 1.75 Å away) move about 0.4 Å outwards. At a charge of +1, with one unpaired electron and 85% of the atoms' spin on one V, its 2 nearest V (at first 1.75 Å away) move about 0.4 Å outwards.", "At a charge of +1, HSE06 leaves a force of 0.8 eV/Å, net of any in the perfect cell, on an atom, so that state might gain up to some tenths of an eV by relaxing.", "It didn't settle on every site, so a lower one may have been missed.", "These further numbers aren't settled. By HSE06's own states, at +2, +1 and 0, (+1/0) lies 0.18 eV inside the conduction band.", "The remaining notes are on the crystal's structure and ground state.", "The crystal lies 23 meV per atom above another structure of this formula, one from the Materials Project in space group C2/c."]}, "run_times": {"this_property": ["Our DFT code, r²SCAN single point (11 atoms, 80 k-points): 4 s on 4 vCPUs (AMD EPYC).", "Our DFT code, HSE06 single point with band energies (11 atoms, 80 k-points, bands at 3 k-points): 50 s on 16 vCPUs (AMD EPYC).", "Our DFT code, r²SCAN single point with band energies (11 atoms, 144 k-points, bands at 4 k-points): 6 s on 4 vCPUs (AMD EPYC).", "Our DFT code, r²SCAN DFPT Γ-point phonons, permittivity and Born charges with their ground state (11 atoms, 128 k-points, further k-points of its own for the field's response): 24 s on 16 vCPUs (Intel Xeon).", "Our DFT code, r²SCAN DFPT Γ-point phonons with their ground state (11 atoms, 504 k-points): 72 s on 16 vCPUs (AMD EPYC).", "pydefect, finite-size charge corrections, 12 runs: 2 to 5 s each on 4 vCPUs, summing to 28 s.", "Its runs, timed or not, include those on the perfect crystal, and the semilocal search for the defect's structures."]}}